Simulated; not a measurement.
{"formula": "CaPdBi2", "space_group": "Cmcm", "property": "electric field gradients and quadrupole couplings", "method": {"name": "r²SCAN+rVV10", "program": "our DFT code", "known_error": "In our tests on 74 crystals, 83 quadrupole couplings of various elements lay typically 10% from the measured ones, and within 25% four times in five, though small ones can be far off."}, "notes": ["The gradients are for atoms at rest. Vzz is the tensor's principal value of largest size. A coupling is the size of eQVzz/h, for the isotope's tabulated quadrupole moment Q (Stone, IAEA, INDC(NDS)-0833, 2021, and for Bi arXiv:2503.19488). The gradients are calculated with harder PAW data than usual, which can change the gradients at elements other than Bi by about a tenth.", "Spin–orbit coupling is left out, which can move the gradients at and beside Bi. In our tests it moved some heavy elements' by next to nothing, and Bi's in Bi₂Se₃ by over half.", "The gradient at Pd is what is left of large parts that cancel. In our repeats of gradients over 0.3 × 10²¹ V/m² that passed our other checks, our DFT code's and VASP's sizes differed by over a quarter at 3 of 36 sites of Pd and 12 of 55 of Pt."], "caution": "Some of these results are doubtful; see the notes after them.", "structure": {"cell": {"a": 4.333, "b": 11.419, "c": 8.307}, "sites": [["Ca", "4c", 0, 0.0618, 0.25], ["Pd", "4c", 0, 0.7689, 0.25], ["Bi", "8f", 0, 0.364, 0.0434]], "relaxed_in": "r²SCAN+rVV10", "starting_structure": "a calculated one from the Alexandria database"}, "values": {"sites": {"Ca": {"Vzz_1e21_V_per_m2": 0.94, "asymmetry": 0.08, "isotope": "43Ca", "quadrupole_coupling_size_MHz": 0.929, "highest_NQR_line_MHz": 0.199}, "Pd": {"Vzz_1e21_V_per_m2": -1.08, "asymmetry": 0.36, "isotope": "105Pd", "quadrupole_coupling_size_MHz": 17.3, "highest_NQR_line_MHz": 5.05}, "Bi": {"Vzz_1e21_V_per_m2": 35.1, "asymmetry": 0.2, "Vzz_axis": "towards a neighbouring Bi", "isotope": "209Bi", "quadrupole_coupling_size_MHz": 358, "highest_NQR_line_MHz": 59.5}}}, "ground_state": {"method": "r²SCAN+rVV10", "program": "our DFT code", "energy_above_hull_meV_per_atom": 78, "magnetic_order": "none"}, "notes_on_the_results": {"notes": ["By Löwdin's projections, Bi's p orbital along the axis of Vzz holds 1.00 electrons, and the two across it 1.21 each on average. These counts move charge from anions to cations, so they compare only between sites with like neighbours, and to about 0.03 electron. In our tests such counts followed large changes of a gradient, but not always those of about 10%.", "At Ca and Pd, a coarser mesh of k-points may change the gradient by up to a quarter, or by 0.04 × 10²¹ V/m² where it is small.", "The remaining notes are on the crystal's structure and ground state.", "Another structure of this formula, one from Alexandria in space group P4/nmm, lies 55 meV per atom below the crystal."]}, "run_times": {"this_property": ["Our DFT code, r²SCAN+rVV10 single point with electric field gradients, 2 runs (8 atoms, 800 eV cutoff): 85 s (960 k-points) and 2.5 min (1,920 k-points) on 16 vCPUs (Intel Xeon).", "Our DFT code, r²SCAN+rVV10 single point (8 atoms, 480 k-points): 15 s on 16 vCPUs (Intel Xeon).", "Together these used 67 vCPU-minutes."]}}